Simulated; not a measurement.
{"material": "amorphous Ge₁₆Se₇₀S₁₄", "family": "infrared chalcogenide glasses", "design": {"base": "Se", "second": "Ge", "second_percent": 16, "third": "S", "third_percent": 14, "fourth": null, "fourth_percent": 0}, "nominal_atomic_percent": {"Ge": 16.0, "S": 14.0, "Se": 70.0}, "method": "One cell of this glass, which learned potentials quenched from the melt and DFT then relaxed. One cell's values scatter about the glass's. The melts were cooled under a load, which was chosen to bring six trial glasses near their measured densities. So fast a quench leaves more disorder than a real glass has, and the composition may really crystallise or unmix. VASP then calculated the cells in r²SCAN+rVV10 at one k-point, without spin. A cell counts as relaxed if no force is over 0.15 eV/Å. A learned potential proposes how the ions follow a strain or a field, and directions in which it slides are pinned. That can leave one cell's modulus a fifth too high. The moduli are Voigt's averages, an upper bound. Neighbours are counted within 0.4 Å of the sum of their covalent radii but not across four-membered rings, and their means are over the atoms. The mean bond length averages each kind of bond's median. The formation energy is from the elements' crystals and molecules, whose runs had their own cutoff and k-meshes, with no correction. The electrons' responses are plain r²SCAN's. The spectrum is of independent electrons on a finer mesh, with the empty bands raised by HSE06's shift. Tauc's line is fitted where α is 100,000 to 400,000 per cm. The index is at 1550 nm, from that spectrum alone. The index leaves out the defects' absorption, below the Tauc gap or under 0.25 eV in r²SCAN. A nearly gapless cell's index can be a fifth from the others'.", "check_against_measurements": {"summary": "Against measurements on chalcogenide films and glasses, this method's mean error, and its root-mean-square error in a change, were: density 3% low and 4% (32 cases, and 1 with no value); Young's modulus 14% low and 20% (32 cases); index 7% high and 11% (18 cases); dielectric constant κ 4% high and 24% (8 cases, and 2 with no value); Tauc gap 22% low and 29% (27 cases). Over amorphous materials of all sorts, they were 1% high and 2% for 50 bond lengths, and 1% high and 13% for 53 coordination numbers. Between like materials the Tauc gap did no better than predicting no change. There were too few cases to judge dielectric constant κ. No formation energy or thermal conductivity was compared.", "properties": {"density": {"bar": "met", "least_change_taken_as_resolved": "10%"}, "Young's modulus": {"bar": "missed, with an error in a change of 20%, against a bar of 13% and 44% for predicting no change", "least_change_taken_as_resolved": "22%"}, "refractive index": {"bar": "missed, with an error in a change of 11%, against a bar of 3.5% and 22% for predicting no change", "least_change_taken_as_resolved": "13%"}, "mean bond length": {"bar": "missed, with an error in a change of 2.7% among films, against a bar of 2% and 22% for predicting no change", "least_change_taken_as_resolved": "4%"}, "mean coordination number": {"bar": "missed, with an error in a change of 13% (15% among films), against a bar of 10% and 69% for predicting no change", "least_change_taken_as_resolved": "17%"}}, "failed": {"Tauc gap, between like materials": "an error in a change of 29%, against a bar of 9% and 24% for predicting no change"}}, "atoms_in_the_cell": {"Ge": 16, "S": 14, "Se": 70}, "density_g_per_cm3": 3.929, "youngs_modulus_gpa": 12.2, "mean_coordination": 2.32, "mean_bond_length_angstrom": 2.338, "formation_energy_ev_per_atom": -0.052, "static_dielectric_constant": 7.477, "refractive_index": 2.437, "tauc_gap_ev": 1.878, "bulk_modulus_gpa": 10.384, "shear_modulus_gpa": 4.677, "electronic_dielectric_constant": 5.972, "hse06_gap_between_levels_at_gamma_ev": 1.997, "failures": [], "structure_from_the_learned_potential": {"cubic_cell_side_angstrom": 14.397, "positions_angstrom": {"Ge": [[8.662, 1.815, 2.538], [2.398, 4.444, 14.159], [10.719, 2.757, 5.008], [2.092, 13.6, 4.379], [3.706, 2.302, 4.622], [4.246, 10.318, 13.87], [12.757, 12.077, 12.789], [11.324, 9.642, 3.235], [13.329, 3.661, 10.255], [0.444, 11.766, 7.213], [9.884, 2.71, 13.631], [3.26, 11.613, 1.917], [4.425, 7.018, 13.141], [12.84, 1.122, 11.962], [11.687, 9.757, 11.186], [9.613, 5.928, 14.234]], "S": [[4.559, 9.835, 1.663], [0.583, 1.765, 0.906], [9.051, 3.627, 3.768], [5.168, 4.874, 4.086], [5.534, 7.125, 6.674], [8.905, 6.898, 8.896], [7.981, 8.601, 9.284], [8.26, 6.246, 1.625], [1.706, 1.4, 4.319], [11.06, 4.282, 0.268], [4.036, 13.112, 3.361], [1.312, 10.861, 2.653], [10.927, 7.729, 14.027], [10.263, 12.223, 5.696]], "Se": [[13.173, 13.462, 7.361], [9.1, 2.675, 7.977], [8.58, 12.935, 13.986], [4.901, 3.111, 2.703], [2.802, 8.733, 12.896], [0.637, 3.143, 6.94], [2.945, 14.255, 10.515], [14.001, 3.082, 12.443], [11.725, 12.226, 0.571], [4.141, 5.769, 0.704], [3.223, 4.561, 5.202], [8.014, 8.453, 1.691], [4.443, 5.613, 11.233], [7.291, 11.791, 1.153], [9.397, 3.523, 11.468], [9.698, 1.088, 6.398], [0.399, 12.855, 2.884], [3.774, 6.432, 7.808], [7.856, 2.44, 0.392], [13.443, 7.116, 9.352], [3.206, 12.41, 14.077], [6.598, 8.01, 13.371], [11.866, 5.529, 10.279], [7.278, 5.278, 8.894], [3.297, 10.725, 9.018], [14.157, 10.002, 5.757], [11.207, 12.088, 10.972], [13.806, 4.56, 5.508], [7.552, 4.203, 6.89], [11.284, 12.123, 7.677], [6.826, 0.464, 3.282], [4.871, 9.008, 5.669], [7.857, 9.859, 7.326], [3.306, 2.403, 13.284], [0.98, 10.803, 9.346], [8.234, 12.043, 9.878], [12.734, 6.325, 2.339], [9.87, 9.0, 12.555], [10.55, 0.359, 2.777], [12.209, 1.63, 9.706], [11.638, 4.462, 6.389], [12.005, 8.883, 8.979], [13.783, 6.533, 13.34], [0.126, 7.305, 1.039], [4.036, 12.208, 10.722], [2.668, 1.103, 0.753], [3.772, 7.505, 9.864], [13.683, 9.919, 12.482], [6.491, 11.454, 8.266], [14.367, 13.756, 12.384], [1.332, 8.391, 6.42], [2.9, 8.275, 4.658], [4.041, 2.462, 7.945], [0.869, 3.872, 1.535], [6.278, 10.237, 12.64], [11.025, 0.65, 13.428], [8.218, 5.386, 12.343], [9.019, 9.192, 3.675], [11.829, 11.755, 4.242], [6.714, 13.831, 12.741], [7.856, 14.141, 10.733], [1.421, 5.761, 12.381], [5.166, 1.27, 6.152], [12.242, 1.889, 3.422], [12.653, 7.825, 4.114], [7.888, 12.744, 3.232], [0.925, 4.21, 9.021], [12.529, 10.085, 1.24], [2.486, 12.789, 6.555], [4.651, 1.396, 9.865]]}}, "structure_relaxed_by_dft": {"cubic_cell_side_angstrom": 14.45, "positions_angstrom": {"Ge": [[8.755, 1.827, 2.593], [2.421, 4.439, 14.178], [10.786, 2.742, 5.087], [2.102, 13.678, 4.425], [3.697, 2.342, 4.636], [4.247, 10.39, 13.9], [12.794, 12.103, 12.823], [11.356, 9.651, 3.243], [13.387, 3.692, 10.267], [0.445, 11.833, 7.22], [9.951, 2.679, 13.689], [3.274, 11.708, 1.915], [4.411, 7.064, 13.178], [12.895, 1.124, 11.952], [11.685, 9.784, 11.243], [9.727, 5.892, 14.287]], "S": [[4.582, 9.914, 1.644], [0.565, 1.804, 0.913], [9.114, 3.638, 3.839], [5.168, 4.921, 4.137], [5.518, 7.121, 6.692], [8.899, 6.878, 8.969], [7.971, 8.582, 9.369], [8.275, 6.261, 1.548], [1.697, 1.433, 4.301], [11.159, 4.231, 0.291], [4.048, 13.196, 3.394], [1.299, 10.957, 2.607], [11.03, 7.71, 14.117], [10.266, 12.233, 5.748]], "Se": [[13.197, 13.504, 7.392], [9.126, 2.702, 7.983], [8.637, 12.988, 13.976], [4.911, 3.167, 2.732], [2.785, 8.773, 12.969], [0.609, 3.166, 6.953], [2.99, 14.277, 10.579], [14.124, 3.043, 12.425], [11.951, 12.342, 0.615], [4.171, 5.768, 0.672], [3.181, 4.613, 5.177], [8.07, 8.458, 1.639], [4.45, 5.652, 11.264], [7.338, 11.867, 1.108], [9.489, 3.525, 11.523], [9.72, 1.072, 6.438], [0.4, 12.941, 2.934], [3.763, 6.426, 7.822], [7.934, 2.4, 0.429], [13.502, 7.2, 9.479], [3.198, 12.493, 14.111], [6.583, 8.059, 13.41], [11.953, 5.591, 10.413], [7.267, 5.268, 8.943], [3.274, 10.771, 9.043], [14.231, 10.058, 5.775], [11.126, 12.112, 11.115], [13.807, 4.58, 5.545], [7.462, 4.152, 6.945], [11.312, 12.157, 7.725], [6.9, 0.482, 3.311], [4.873, 9.014, 5.687], [7.909, 9.848, 7.421], [3.256, 2.369, 13.298], [0.949, 10.832, 9.347], [8.202, 12.154, 9.803], [12.852, 6.307, 2.38], [9.954, 9.074, 12.769], [10.645, 0.362, 2.855], [12.234, 1.68, 9.704], [11.658, 4.449, 6.503], [11.99, 8.899, 9.036], [13.853, 6.529, 13.408], [0.129, 7.362, 1.033], [4.048, 12.213, 10.778], [2.62, 1.103, 0.753], [3.75, 7.518, 9.899], [13.73, 9.954, 12.453], [6.474, 11.451, 8.207], [14.394, 13.773, 12.338], [1.355, 8.442, 6.476], [2.892, 8.307, 4.689], [4.002, 2.425, 7.954], [0.885, 3.923, 1.499], [6.256, 10.26, 12.626], [11.142, 0.639, 13.487], [8.319, 5.38, 12.413], [9.068, 9.129, 3.664], [11.815, 11.768, 4.279], [6.816, 13.981, 12.742], [7.897, 14.262, 10.69], [1.436, 5.773, 12.415], [5.158, 1.27, 6.167], [12.33, 1.92, 3.481], [12.753, 7.839, 4.108], [7.981, 12.837, 3.168], [0.902, 4.287, 9.005], [12.587, 10.128, 1.26], [2.485, 12.912, 6.628], [4.665, 1.354, 9.862]]}}, "run_times": ["melt and quench on a learned NEP in LAMMPS, and an anneal on PET-MAD-S 1.6, 6 runs (100 atoms): 1,188 to 1,367 s each on 4 vCPUs (AMD EPYC).", "r²SCAN+rVV10 relaxation in VASP, 6 runs (100 atoms): 527 to 1,697 s each on 16 vCPUs (AMD EPYC).", "r²SCAN response to a field in VASP, 4 runs (100 atoms): 1,831 to 4,478 s each on 16 vCPUs (AMD EPYC, Intel Xeon).", "r²SCAN+rVV10 force constants in VASP, 4 runs (100 atoms): 788 to 1,212 s each on 16 vCPUs (AMD EPYC).", "r²SCAN+rVV10 elastic constants in VASP, 6 runs (100 atoms): 842 to 1,435 s each on 16 vCPUs (AMD EPYC, Intel Xeon).", "HSE06 levels in VASP, 4 runs (100 atoms): 220 to 247 s each on 16 vCPUs (AMD EPYC).", "r²SCAN optical spectrum in VASP, 4 runs (100 atoms): 584 to 1,473 s each on 16 vCPUs (AMD EPYC)."]}